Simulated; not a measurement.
{"material": "amorphous Ge₅Te₆₂Se₃₃", "nominal_atomic_percent": {"Ge": 5.0, "Se": 33.0, "Te": 62.0}, "how_its_cells_were_made": "A learned potential (a NEP) cooled 6 melts of about 100 atoms (starting temperature 1200 K) at 0.7 K/ps, under 0.3 GPa, and another, PET-MAD, annealed them. VASP, in r²SCAN+rVV10 without spin, then relaxed each glass's atoms and volume at 0 K. The melts were cooled under a load, which was chosen to bring six trial glasses near their measured densities. So fast a quench leaves more disorder than a real glass has, and the composition may really crystallise or unmix.", "cell": "Number 5 of 6. One cell's values scatter about the glass's.", "atoms_in_the_cell": {"Ge": 5, "Se": 33, "Te": 62}, "structure": {"method": "A learned potential's quench, last relaxed in r²SCAN+rVV10 by our DFT code.", "cubic_cell_side_angstrom": 15.073, "positions_angstrom": {"Ge": [[12.32, 6.82, 8.72], [3.45, 10.21, 1.33], [3.45, 6.68, 0.18], [2.23, 14.87, 13.68], [11.21, 0.1, 8.36]], "Se": [[8.75, 6.48, 4.2], [13.65, 11.88, 4.62], [1.47, 1.54, 12.28], [13.89, 8.0, 9.96], [1.07, 10.21, 1.12], [12.76, 13.41, 11.7], [2.58, 14.76, 6.32], [10.87, 8.41, 7.6], [6.88, 0.92, 14.48], [12.86, 4.17, 13.17], [11.67, 1.52, 6.46], [0.17, 4.19, 10.11], [5.03, 5.43, 14.0], [13.16, 13.73, 8.4], [0.38, 6.82, 3.13], [1.21, 6.79, 14.43], [13.72, 9.34, 13.3], [4.87, 10.6, 11.49], [4.07, 9.43, 3.5], [4.49, 8.78, 14.82], [9.22, 13.97, 7.86], [10.77, 5.55, 10.03], [8.43, 8.46, 13.32], [0.28, 13.52, 14.05], [3.32, 0.62, 0.56], [13.49, 8.68, 5.79], [6.71, 9.47, 5.73], [11.57, 13.26, 13.76], [4.22, 12.39, 0.7], [8.97, 15.0, 13.89], [9.46, 2.21, 6.04], [3.94, 13.75, 12.49], [13.17, 5.41, 6.98]], "Te": [[8.76, 8.26, 9.18], [14.61, 1.52, 1.15], [10.65, 1.45, 10.53], [3.64, 4.99, 10.98], [11.46, 6.12, 12.45], [1.99, 2.87, 1.05], [10.04, 11.08, 13.3], [0.57, 1.39, 6.92], [15.02, 5.34, 1.08], [1.25, 10.79, 8.14], [11.3, 11.84, 5.58], [12.76, 9.13, 0.56], [8.1, 13.42, 1.24], [13.47, 3.37, 8.49], [2.69, 14.76, 3.78], [12.21, 14.47, 2.01], [1.09, 11.78, 10.72], [5.66, 13.84, 9.16], [4.49, 7.66, 8.8], [3.27, 11.64, 4.74], [3.67, 0.26, 10.43], [9.36, 12.65, 10.08], [9.93, 0.58, 3.01], [0.97, 3.24, 4.94], [5.32, 1.67, 7.57], [7.33, 12.09, 3.71], [1.74, 6.63, 6.9], [12.1, 11.37, 8.19], [11.81, 9.83, 11.59], [2.47, 9.99, 12.28], [1.69, 7.65, 9.46], [11.52, 6.66, 0.6], [6.49, 11.78, 14.76], [8.73, 7.57, 0.54], [2.43, 3.41, 9.06], [6.78, 14.38, 5.23], [4.51, 3.97, 6.16], [3.91, 10.7, 7.32], [6.72, 3.87, 4.43], [8.72, 4.26, 7.33], [9.08, 9.99, 2.01], [3.52, 3.28, 13.21], [0.91, 8.84, 5.44], [5.26, 0.74, 3.51], [9.22, 3.85, 0.1], [10.23, 3.3, 2.74], [8.1, 4.49, 12.35], [3.83, 6.12, 2.71], [13.15, 0.83, 11.52], [5.75, 4.26, 1.83], [6.42, 2.3, 12.36], [12.78, 7.5, 3.54], [9.97, 8.71, 4.35], [6.57, 6.95, 5.67], [0.56, 12.68, 1.36], [7.37, 14.03, 11.42], [7.18, 3.0, 9.23], [11.08, 2.29, 13.87], [13.88, 14.38, 4.27], [13.76, 2.98, 3.4], [7.76, 10.48, 8.0], [5.8, 8.25, 11.19]]}}, "density": {"method": "The volume that VASP's r²SCAN+rVV10 gave after the learned potential's quench.", "known_error": "It was about 4% under the measured density in 32 chalcogenide glasses and films.", "g_per_cm3": 5.28}, "thermal_conductivity": {"method": "Calculated by the harmonic theory of Allen and Feldman, in r²SCAN+rVV10 without spin, by our plane-wave PAW DFT code. That relaxed the cell's atoms again at its volume, to 0.003 eV/Å, and found its force constants by perturbation theory, at 300 eV and Γ. They were interpolated to 4×4×4 wavevectors. The long-ranged forces of the Born charges are left out in this cell, where the filled and empty levels at that k-point, which may be a defect's, lie within 0.5 eV, and the levels there are smeared by 0.05 eV. A mode's diffusivity sums its couplings to the others by the heat flux, and we gave that sum's delta function a Gaussian's standard deviation of 0.28 meV, which is four spacings of the lower half of the modes. The modes have Bose–Einstein statistics, and the structure is frozen at every temperature. Anharmonicity, the long free paths of sound waves, any electrons' heat and a film's interfaces are left out.", "known_error": "It usually reads low, and it failed its check on changes. For about 35 chalcogenide glasses and films at room temperature, it gave a median of about 0.75 of the measured value, and 0.6 to 1.15 for eight in ten. Most bulk selenides read about 0.7, as did Ge₂Sb₂Te₅, the best-measured film, while one laboratory's films and two Te-rich glasses mostly read high. It followed the changes among bulk Ge–Ga–Se glasses, but among like tellurides it did worse than assuming none. Other temperatures are unchecked, and many such glasses soften or crystallise below 600 K.", "at_300_k_w_per_m_k": 0.125, "along_x_y_and_z_at_300_k_w_per_m_k": [0.115, 0.13, 0.13], "by_temperature_w_per_m_k": {"100 K": 0.119, "150 K": 0.123, "200 K": 0.124, "250 K": 0.125, "300 K": 0.125, "400 K": 0.126, "500 K": 0.126, "600 K": 0.126}}, "run_times": ["r²SCAN+rVV10 relaxation, perturbation theory and Allen–Feldman sums in our DFT code (100 atoms): 3,177 s on 16 vCPUs (AMD EPYC)."]}